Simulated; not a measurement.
{"material": "Fm-3m LaS(100) on I4/mmm MoSi₂(001)", "family": "joints between two conductors", "design": {"substrate": "MoSi2", "film": "LaS", "fit": 1}, "method": "One abrupt interface between two stoichiometric slabs in vacuum, at 0 K, with the film strained to the substrate. Indices are on the axes of each space group's standard setting. Each crystal was relaxed beforehand in r²SCAN+rVV10 in VASP. The learned potential PET-MAD ranked its faces and endings, and with D3 chose the arrangement, and but for magnetic metals and some other magnets set the film's thinning and inner displacements and each slab's far face, which DFT holds as they are. r²SCAN+rVV10 in our DFT code (PAW, 480 eV, dipole correction) relaxed up to 6 Å on each side of the interface, and the same atoms of each slab alone, for up to three pairs of endings. The values are those of the pair with the highest work of separation less the cost of its two cuts, which is the potential's less what the bare slabs gain in DFT.", "check_against_measurements": {"summary": "The works were compared with published values for 30 pairs. The 6 pairs of solid elements, whose values rest on estimated surface energies, were 0.27 J/m² off (root mean square), but the 24 of a metal on a carbide, nitride or boride, mostly measured as liquid drops and then raised by 28% (the median by which the solid metals' calculated surface energies exceed their liquids' measured surface tensions), were 1.3 J/m² too high on average, and their differences hardly beat predicting none (1.15 against 1.26 J/m²). The work functions of 41 faces, nearly all of elements, were 0.31 eV off, and 0.11 eV too low on average. Works between other compounds, and the distance, are unchecked. About a fifth of the library was added after this comparison: most of its magnets, ordered alloys and semimetals, every crystal of over 24 atoms, and those with Pr, Nd or a noble gas.", "properties": {"work of separation": {"bar": "missed, with an error in a change of 1.18 J/m², against a bar of 0.45 and 1.44 for predicting no change", "least_change_taken_as_resolved": "1.45 J/m²"}, "contact potential": {"bar": "missed, with an error in a change of 0.41 eV, against a bar of 0.30 and 0.82 for predicting no change", "least_change_taken_as_resolved": "0.45 eV"}}}, "warnings": ["Nothing tests how far the two crystals would react in time, or whether this interface could be grown. Other faces, endings or oxygen contents can give very different values."], "substrate": {"formula": "MoSi2", "space_group": "I4/mmm", "lattice_lengths_A": [3.198, 3.198, 7.817], "face": "(001)", "cells_in_the_ending": 1, "outer_planes_before_relaxing": "Si, Mo at 1.3 Å, Si at 2.6 Å", "on_the_relaxed_bare_face": "each element's outermost atom lies at a depth of 0.0 Å for Si and 1.2 Å for Mo", "bare_work_function_eV": 4.61}, "film": {"formula": "LaS", "space_group": "Fm-3m", "lattice_lengths_A": [5.866, 5.866, 5.866], "face": "(100)", "cells_in_the_ending": 1, "outer_planes_before_relaxing": "LaS, LaS at 2.9 Å", "on_the_relaxed_bare_face": "each element's outermost atom lies at a depth of 0.0 Å for S and 0.3 Å for La", "note": "The lattice lengths are the unstrained crystal's, and the bare levels the strained film's.", "bare_work_function_eV": 2.08}, "fit": "5 cells of LaS(100) on 8 of MoSi₂(001), with [031] along [110], in 81.8 Å² and 112 atoms; the film is strained by −2.5% and −2.5% in the plane and +0.9% along its normal", "values": {"work_of_separation_J_per_m2": 1.87, "shortest_distance_across_A": 2.89, "contact_potential_eV": -2.53}, "standard_errors": {}, "definitions": {"work_of_separation_J_per_m2": "The energy to part the interface into two relaxed slabs, with the film still strained.", "shortest_distance_across_A": "The shortest distance between an atom of the substrate and one of the film.", "contact_potential_eV": "The film's work function less the substrate's, on the bare faces that join."}, "search": ["the learned potential PET-MAD, with D3's dispersion, relaxed 32 placings, and has a work of separation of 1.87 J/m² for this one", "MoSi₂ ends, before relaxing and in one cell of its face, in Si, Mo at 1.3 Å, Si at 2.6 Å", "LaS ends, before relaxing and in one cell of its face, in LaS, LaS at 2.9 Å"], "other_endings": [], "bonding": "shortest distance across 2.89 Å (La–Si, the film's atom first); contacts within 1.17 times their covalent radii and 0.7 Å of both atoms' shortest: La–Si 14.7 per nm² at 2.89–3.35 Å, La–Mo 1.2 per nm² at 3.69 Å", "structure": {"cell_A": [[6.396, 6.396, 0.0], [-6.396, 6.396, 0.0], [0.0, 0.0, 35.84]], "symbols": "Si Mo Si Si Mo Si Si Mo Si Si Mo Si Si Mo Si Si Mo Si Si Mo Si Si Mo Si Si Mo Si Si Mo Si Si Mo Si Si Mo Si Si Mo Si Si Mo Si Si Mo Si Si Mo Si Si Mo Si Si Mo Si Si Mo Si Si Mo Si Si Mo Si Si Mo Si Si Mo Si Si Mo Si La S La S La S La S La S La S La S La S La S La S La S La S La S La S La S La S La S La S La S La S", "substrate_atoms": 72, "positions_from_the_learned_potential_A": [[-1.6, 4.79, 6.8], [3.2, 9.59, 8.04], [-1.6, 4.8, 9.3], [-0.0, 6.4, 10.6], [-1.6, 4.8, 11.87], [-3.2, 3.21, 13.16], [-1.59, 4.82, 14.48], [-3.2, 3.22, 15.71], [-1.58, 4.73, 17.01], [-1.6, 7.99, 6.8], [-3.2, 6.39, 8.04], [-1.6, 7.99, 9.3], [-0.0, 9.59, 10.6], [-1.6, 7.99, 11.87], [-3.2, 6.4, 13.17], [-1.61, 7.97, 14.47], [-3.2, 6.4, 15.8], [-1.41, 7.96, 16.97], [-4.79, 7.99, 6.8], [-0.0, 12.79, 8.04], [-4.8, 7.99, 9.3], [3.2, 3.2, 10.6], [1.6, 1.6, 11.87], [6.39, 6.4, 13.16], [-4.81, 7.97, 14.48], [6.37, 6.4, 15.71], [1.59, 1.67, 17.01], [1.6, 4.79, 6.8], [-0.0, 3.2, 8.04], [1.6, 4.8, 9.3], [3.2, 6.4, 10.6], [1.6, 4.8, 11.87], [0.0, 3.2, 13.16], [1.62, 4.79, 14.48], [0.0, 3.2, 15.7], [1.53, 4.78, 17.01], [1.6, 7.99, 6.8], [-0.0, 6.39, 8.04], [1.6, 7.99, 9.3], [3.2, 9.59, 10.6], [1.6, 7.99, 11.87], [0.01, 6.39, 13.16], [1.62, 7.98, 14.46], [0.02, 6.39, 15.71], [1.63, 8.19, 16.96], [1.6, 11.19, 6.8], [-0.0, 9.59, 8.04], [1.6, 11.19, 9.3], [-3.2, 6.4, 10.6], [1.6, 11.19, 11.87], [-0.0, 9.59, 13.14], [-4.78, 4.82, 14.46], [-0.0, 9.59, 15.63], [1.41, 11.22, 16.96], [-1.6, 11.19, 6.8], [-3.2, 9.59, 8.04], [-1.6, 11.19, 9.3], [6.4, 6.4, 10.6], [4.8, 4.8, 11.87], [-3.2, 9.59, 13.16], [4.78, 4.81, 14.46], [-3.2, 9.57, 15.7], [-1.63, 11.0, 16.97], [4.8, 7.99, 6.8], [3.2, 6.39, 8.04], [4.8, 7.99, 9.3], [-0.0, 3.2, 10.6], [-1.6, 1.6, 11.87], [3.2, 6.4, 13.17], [4.77, 8.01, 14.48], [3.2, 6.4, 15.8], [-1.53, 1.61, 17.01], [-5.13, 7.04, 28.78], [-0.02, 3.2, 29.04], [-0.02, 3.2, 25.95], [-5.13, 7.04, 25.95], [-5.13, 7.04, 23.03], [-0.02, 3.2, 22.91], [-0.01, 3.2, 19.34], [-5.1, 6.99, 20.19], [-1.3, 5.76, 28.78], [-2.57, 8.32, 29.04], [-2.58, 8.31, 25.95], [-1.3, 5.76, 25.95], [-1.3, 5.76, 23.03], [-2.58, 8.32, 22.92], [-2.67, 8.4, 19.49], [-1.33, 5.81, 20.19], [-0.02, 9.6, 28.78], [5.1, 5.76, 29.04], [5.1, 5.76, 25.95], [-0.02, 9.59, 25.95], [-0.02, 9.6, 22.99], [5.1, 5.76, 22.92], [5.18, 5.87, 19.5], [-0.01, 9.6, 20.15], [3.82, 8.32, 28.78], [-3.85, 4.48, 29.04], [-3.85, 4.48, 25.95], [3.82, 8.31, 25.95], [3.82, 8.32, 23.03], [-3.86, 4.48, 22.92], [-3.75, 4.41, 19.51], [3.77, 8.29, 20.19], [2.54, 4.48, 28.78], [1.26, 7.04, 29.04], [1.26, 7.04, 25.95], [2.54, 4.48, 25.95], [2.54, 4.48, 23.02], [1.26, 7.04, 22.92], [1.18, 6.94, 19.49], [2.6, 4.52, 20.19]], "relaxed_positions_A": [[-1.6, 4.79, 6.8], [3.2, 9.59, 8.04], [-1.6, 4.8, 9.3], [-0.0, 6.4, 10.6], [-1.6, 4.8, 11.87], [-3.19, 3.2, 13.17], [-1.58, 4.82, 14.5], [-3.19, 3.23, 15.75], [-1.59, 4.78, 17.03], [-1.6, 7.99, 6.8], [-3.2, 6.39, 8.04], [-1.6, 7.99, 9.3], [-0.0, 9.59, 10.6], [-1.6, 7.99, 11.87], [-3.2, 6.4, 13.18], [-1.6, 7.98, 14.48], [-3.2, 6.4, 15.81], [-1.48, 7.91, 16.96], [-4.79, 7.99, 6.8], [-0.0, 12.79, 8.04], [-4.8, 7.99, 9.3], [3.2, 3.2, 10.6], [1.6, 1.6, 11.87], [6.39, 6.4, 13.17], [-4.82, 7.98, 14.5], [6.36, 6.4, 15.75], [1.59, 1.62, 17.04], [1.6, 4.79, 6.8], [-0.0, 3.2, 8.04], [1.6, 4.8, 9.3], [3.2, 6.4, 10.6], [1.6, 4.8, 11.87], [-0.0, 3.2, 13.18], [1.62, 4.78, 14.5], [0.0, 3.2, 15.72], [1.58, 4.79, 17.03], [1.6, 7.99, 6.8], [-0.0, 6.39, 8.04], [1.6, 7.99, 9.3], [3.2, 9.59, 10.6], [1.6, 7.99, 11.87], [0.01, 6.39, 13.17], [1.61, 7.99, 14.48], [0.03, 6.39, 15.75], [1.68, 8.11, 16.96], [1.6, 11.19, 6.8], [-0.0, 9.59, 8.04], [1.6, 11.19, 9.3], [-3.2, 6.4, 10.6], [1.6, 11.19, 11.87], [-0.0, 9.59, 13.17], [-4.8, 4.81, 14.48], [-0.0, 9.59, 15.7], [1.48, 11.28, 16.95], [-1.6, 11.19, 6.8], [-3.2, 9.59, 8.04], [-1.6, 11.19, 9.3], [6.4, 6.4, 10.6], [4.8, 4.8, 11.87], [-3.2, 9.59, 13.17], [4.78, 4.8, 14.48], [-3.2, 9.56, 15.75], [-1.68, 11.08, 16.96], [4.8, 7.99, 6.8], [3.2, 6.39, 8.04], [4.8, 7.99, 9.3], [-0.0, 3.2, 10.6], [-1.6, 1.6, 11.87], [3.2, 6.4, 13.18], [4.78, 8.01, 14.5], [3.2, 6.4, 15.81], [-1.58, 1.61, 17.04], [-5.13, 7.04, 28.83], [-0.01, 3.21, 29.09], [-0.01, 3.2, 26.0], [-5.13, 7.04, 26.0], [-5.13, 7.04, 23.07], [-0.01, 3.2, 22.96], [-0.01, 3.2, 19.41], [-5.12, 7.01, 20.26], [-1.29, 5.76, 28.83], [-2.57, 8.32, 29.09], [-2.57, 8.32, 26.0], [-1.29, 5.76, 26.0], [-1.29, 5.76, 23.07], [-2.57, 8.32, 22.95], [-2.67, 8.37, 19.56], [-1.3, 5.79, 20.26], [-0.01, 9.6, 28.83], [5.1, 5.76, 29.09], [5.1, 5.76, 26.0], [-0.02, 9.6, 26.0], [-0.01, 9.6, 23.01], [5.1, 5.76, 22.95], [5.16, 5.86, 19.56], [-0.01, 9.6, 20.16], [3.82, 8.32, 28.83], [-3.85, 4.48, 29.09], [-3.85, 4.48, 26.0], [3.82, 8.32, 26.0], [3.83, 8.32, 23.07], [-3.85, 4.48, 22.95], [-3.75, 4.43, 19.56], [3.79, 8.31, 20.26], [2.54, 4.49, 28.83], [1.27, 7.04, 29.09], [1.26, 7.04, 26.0], [2.54, 4.48, 26.0], [2.54, 4.48, 23.07], [1.26, 7.04, 22.95], [1.21, 6.95, 19.56], [2.57, 4.5, 20.26]], "largest_force_eV_per_A": 0.05}, "run_times": ["structure search with the learned potential PET-MAD and D3 (112 atoms): 128 s on 16 vCPUs (AMD EPYC).", "r²SCAN+rVV10 relaxation of a slab in our DFT code, 3 runs (40 to 112 atoms): 42 to 159 s each on 16 vCPUs (Intel Xeon).", "r²SCAN+rVV10 single point of a slab in our DFT code, 3 runs (40 to 112 atoms): 32 to 251 s each on 16 vCPUs (Intel Xeon)."]}